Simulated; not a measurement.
{"formula": "CaCr2HfO6", "space_group": "R3", "property": "band gap and magnetic moments under pressure", "method": {"name": "r²SCAN+U (U = 1 eV on Cr), from cells of slightly less and more volume with the shape and atoms relaxed, at 0 K", "program": "dft", "known_error": "In our tests of r²SCAN on nine mostly stiff crystals without moments, the gap's dE/d ln V was on average 1.0 eV from the measured one and its dE/dP 7 meV per GPa, though a soft crystal's error per GPa can be many times that, and those tests say nothing of a magnet's slopes."}, "notes": ["The slopes leave out spin–orbit coupling, which can change them.", "The remaining notes are on the crystal's structure and ground state.", "In our tests on oxides, the gap in r²SCAN with a U missed measured ones by 0.5 eV on average, and was about as often too wide as too narrow.", "r²SCAN+U can choose the wrong magnetic order, or give one to a crystal that really has none."], "values": {"gap_slope_with_pressure_meV_per_GPa": 15.9, "gap_slope_with_log_volume_eV": -2.71, "least_direct_gap_slope_with_log_volume_eV": -2.74, "log_moment_slope_with_log_volume": 0.22, "hydrostatic_bulk_modulus_GPa": 171}, "structure": {"cell": {"a": 5.291, "c": 13.713}, "sites": [["Ca", "3a", 0, 0, 0], ["Cr", "3a", 0, 0, 0.2236], ["Cr", "3a", 0, 0, 0.7259], ["Hf", "3a", 0, 0, 0.5165], ["O", "9b", 0.0395, 0.3412, 0.8017], ["O", "9b", 0.0905, 0.7349, 0.2955]], "relaxed_in": "r²SCAN+U (U = 1 eV on Cr)", "starting_structure": "a calculated one from the Alexandria database"}, "ground_state": {"method": "r²SCAN+U", "program": "dft", "energy_above_hull_meV_per_atom": 69, "band_gap_eV": 3.1, "band_gap_with_spin_orbit_eV": 3.08, "magnetic_order": "antiferromagnetic"}, "notes_on_the_results": {"notes": ["With 2% less and more volume (steps of 0.02 in ln V), and the shape and atoms relaxed, in the same magnetic order, the pressure changes by +3.53 and −3.29 GPa, which is a bulk modulus of 171 GPa. Each 1% of volume changes a by 0.22% and c by 0.56%.", "The r²SCAN+U gap changes by +52 meV when squeezed and by −57 meV when stretched, so dE/d ln V is −2.71 eV and dE/dP is 15.9 meV per GPa.", "The least direct gap changes by +53 meV when squeezed and by −57 meV when stretched, so its dE/d ln V is −2.74 eV and its dE/dP is 16.1 meV per GPa.", "The integral of the spin density's size, which is 0.61 μB per atom, changes by −0.42% when squeezed and by +0.44% when stretched, so d ln m/d ln V is 0.22."]}, "run_times": {"this_property": ["r²SCAN+U relaxation in a fixed cell, 5 runs (20 atoms, 196 k-points, spin-polarised): from 32 s (2 steps) to 2.0 min (5 steps) on 16 vCPUs (Intel Xeon), summing to 5.8 min.", "r²SCAN+U single point with band energies, 3 runs (20 atoms, 196 k-points, spin-polarised): from 25 s (bands at 35 k-points) to 45 s (bands at 29 k-points) on 16 vCPUs (Intel Xeon), summing to 97 s.", "Together these used 2.0 vCPU-hours."]}}